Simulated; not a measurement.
{"formula": "Ta5NbTe12", "space_group": "C2/m", "property": "relaxed structure and formation energy", "method": {"name": "r²SCAN+rVV10", "program": "dft", "known_error": "On layered crystals in our tests, it missed measured formation enthalpies by 0.08 eV per atom and volumes by 1.9% on average. Its competing phases and elements may have used any of our builds. Put on one zero, their energies agreed within 0.13 meV per atom in nine of ten, but about one magnetic run in fifty ended in another state."}, "notes": ["A learned potential took the relaxation's first steps, and DFT finished it. No distortion of lower symmetry was looked for, except any that an order of spins or orbitals brings, so the crystal may be unstable against one.", "The hull is built from a list of measured and predicted phases of these elements, in the same method. Most of those were relaxed by a learned potential and then loosely by DFT, which in a few left the potential's cell as it was.", "In our tests the cohesive energies of 22 transition metals missed by 0.4 eV per atom on average, and a compound carries its elements' errors in proportion.", "The states at the Fermi level are averaged over about 0.1 eV.", "A label such as Ta1 counts that element's sites, in the structure's order.", "The formation energy is relative to bcc Ta, bcc Nb and trigonal Te.", "Our list of phases has no other structure of this formula, so none was compared."], "caution": "Some of these results are doubtful; see the notes after them.", "structure": {"cell": {"a": 6.396, "b": 11.083, "c": 14.121, "beta": 98.67}, "sites": [["Ta", "2a", 0, 0, 0], ["Ta", "4g", 0, 0.3331, 0], ["Ta", "4h", 0, 0.1666, 0.5], ["Nb", "2d", 0, 0.5, 0.5], ["Te", "4i", 0.2081, 0, 0.6294], ["Te", "4i", 0.3764, 0, 0.1289], ["Te", "8j", 0.1237, 0.1666, 0.871], ["Te", "8j", 0.2104, 0.3325, 0.6293]], "relaxed_in": "r²SCAN+rVV10", "before_relaxation": {"source": "a calculated one from the Alexandria database", "space_group": "C2/m", "cell": {"a": 6.385, "b": 11.074, "c": 14.856, "beta": 90.16}, "sites": [["Ta", "2a", 0, 0, 0], ["Ta", "4g", 0, 0.3333, 0], ["Ta", "4h", 0, 0.1666, 0.5], ["Nb", "2d", 0, 0.5, 0.5], ["Te", "4i", 0.1661, 0, 0.6237], ["Te", "4i", 0.3342, 0, 0.1233], ["Te", "8j", 0.1657, 0.1667, 0.8767], ["Te", "8j", 0.168, 0.3327, 0.6236]]}}, "values": {"formation_energy_eV_per_atom": -0.411, "energy_above_hull_meV_per_atom": 38, "cohesive_energy_eV_per_atom": 4.77, "band_gap_eV": 0.0, "states_at_fermi_level_per_eV_per_atom": 0.59, "unenhanced_sommerfeld_coefficient_mJ_per_K2_per_mol_of_atoms": 1.4, "density_g_per_cm3": 8.49, "volume_Å3_per_atom": 27.49, "magnetic_order": "ferromagnetic", "kind_of_order_is_decided_in_this_method": true, "dimensions_of_bonding": 2, "is_polar": false, "nearest_neighbours_Å": {"Ta–Te": 2.79, "Nb–Te": 2.8}, "neighbours": {"Ta1 and Ta2": "6 Te at 2.79 Å and 6 Ta at 3.69 to 3.70 Å [TaTe₆ octahedron, angles 83 to 97°]", "Ta3": "6 Te at 2.79 Å, 3 Nb at 3.69 Å and 3 Ta at 3.69 Å [TaTe₆ octahedron, angles 83 to 98°]", "Nb": "6 Te at 2.80 Å [NbTe₆ octahedron, angles 83 to 97°]", "Te1 and Te4": "2 Ta at 2.79 Å and 1 Nb at 2.80 Å", "Te2 and Te3": "3 Ta at 2.79 Å"}, "lowest_mixture_of_other_formulas": [{"formula": "TaTe2", "space_group": "C2/m", "share_of_atoms": 0.75, "formation_energy_eV_per_atom": -0.428, "structure_is_from": "the Materials Project"}, {"formula": "TaNb2Te6", "space_group": "Cm", "share_of_atoms": 0.25, "formation_energy_eV_per_atom": -0.511, "structure_is_by_analogy": true}], "energy_above_that_mixture_meV_per_atom": 38}, "notes_on_the_results": {"notes": ["Through their 6 Te, Ta1 and Ta2 each share edges with 6 Ta. Through its 6 Te, Ta3 shares edges with 3 Ta and 3 Nb. Through its 6 Te, Nb shares edges with 6 Ta.", "The strongest bonds, judged by their lengths, form layers, and the shortest contact between those is Te–Te at 3.99 Å.", "DFT often gives a metal weak moments that the real one lacks, so this one's may not be real.", "Its bands and formation energy have no values with spin–orbit coupling, since the further runs for that didn't find the crystal's magnetic state again. Those runs have no gap, with the coupling or without it."]}, "run_times": {"relaxation_and_ground_state": ["The learned potential PET-MAD, first guess at the structure, which DFT may not use (18 atoms): 16 s on 4 vCPUs (AMD EPYC).", "r²SCAN+rVV10 single point (18 atoms, 16 k-points, spin-polarised): 32 s on 4 vCPUs (Intel Xeon).", "r²SCAN+rVV10 single point, 16 runs (light settings): from 14 s (18 atoms, 80 k-points) to 1.9 min (36 atoms, 54 k-points, spin-polarised) on 16 vCPUs, summing to 12 min.", "r²SCAN+rVV10 relaxation, 5 runs (18 atoms): from 26 s (192 k-points, 4 steps) to 2.8 min (80 k-points, spin-polarised, 9 steps) on 16 vCPUs, summing to 6.7 min.", "r²SCAN+rVV10 single point, 3 runs (36 atoms, spin-polarised, light settings): from 1.8 min (40 k-points) to 9.6 min (54 k-points) on 16 vCPUs, summing to 15 min.", "r²SCAN+rVV10 single point with band energies (18 atoms, 192 k-points, bands at 131 k-points, spin-polarised): 63 s on 16 vCPUs (AMD EPYC).", "r²SCAN+rVV10 single point with density of states, 2 runs (18 atoms, 45 k-points, 360-point k-mesh for the density of states, spin-polarised): 82 to 98 s each on 16 vCPUs (Intel Xeon).", "r²SCAN+rVV10+SOC single point with density of states (18 atoms, 45 k-points, 360-point k-mesh for the density of states): 4.7 min on 16 vCPUs (Intel Xeon).", "Together these used 11 vCPU-hours."]}}